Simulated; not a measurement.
{"formula": "MgAgSb", "space_group": "F-43m", "property": "Seebeck coefficient against doping and temperature", "of": {"carriers": "electrons"}, "method": {"name": "Boltzmann equation at a constant relaxation time, on r²SCAN's bands with spin–orbit coupling and without rVV10", "program": "The DFT code and BoltzTraP2 26.3.1", "known_error": "In our tests on six undoped semimetals at 300 K, it had the wrong sign in four, and missed the measured coefficients by 9 to 177 μV/K. In later tests with the DFT code on ScAs and WSi₂, whose bands overlap by over 1 eV, it had the right signs, and missed their small coefficients by up to 7 μV/K. Our only test on a doped crystal whose bands overlap by over 0.1 eV in r²SCAN was Cu₃SbSe₄, which is really a semiconductor, and there it missed measured coefficients by up to 340 μV/K."}, "notes": ["BoltzTraP2 interpolated the bands from 606 k-points that symmetry leaves distinct, and misses further points near the edges by about 1 meV.", "Each mass is that of one parabolic band with as many electrons and the same conductivity or Seebeck coefficient. Those are of the electrons alone, and count the undoped crystal's own among them.", "While one sign of carrier conducts, the coefficient depends on how the relaxation time changes with energy, and not on its length. The second set of values has scattering in proportion to the density of states, which in doped crystals missed measurements by more, nearly always falling short, and sometimes had the wrong sign. Among undoped semimetals it had the measured sign in CoSi, NbP, NbAs, TaAs and ScAs, but on r²SCAN's bands not in Fe₂VAl.", "Doping only moves the Fermi level in the static crystal's bands, which is crude at 10²¹ per cm³. Phonon drag and polarons are left out, and whether the crystal can be so doped or so heated isn't calculated."], "caution": "Some of these results are doubtful; see the notes after them.", "values": {"net_doping_per_cm3": [1e+18, 1e+19, 1e+20, 1e+21], "seebeck_coefficient_microvolt_per_K": {"300 K": [0, 0, -1, -8], "600 K": [0, 0, -2, -16], "900 K": [0, 0, -2, -23]}, "seebeck_coefficient_with_scattering_by_density_of_states_microvolt_per_K": {"300 K": [-7, -7, -9, -7], "600 K": [-7, -7, -8, -13], "900 K": [-6, -6, -8, -18]}, "conductivity_over_relaxation_time_1e18_per_ohm_m_s": {"300 K": [110, 110, 110, 120], "600 K": [110, 110, 110, 120], "900 K": [110, 110, 110, 130]}, "undoped_seebeck_coefficient_microvolt_per_K": {"300 K": 0, "600 K": 0, "900 K": 0}, "undoped_seebeck_coefficient_with_scattering_by_density_of_states_microvolt_per_K": {"300 K": -7, "600 K": -7, "900 K": -6}, "undoped_conductivity_over_relaxation_time_1e18_per_ohm_m_s": {"300 K": 110, "600 K": 110, "900 K": 110}, "undoped_carriers_of_each_sign_per_cm3": {"300 K": 5.8e+20, "600 K": 6e+20, "900 K": 6.3e+20}, "fermi_level_above_the_conduction_band_bottom_eV": {"300 K": [0.36, 0.36, 0.38, 0.56], "600 K": [0.36, 0.37, 0.38, 0.56], "900 K": [0.37, 0.37, 0.39, 0.56]}, "conductivity_mass_in_electron_masses": {"300 K": [0.3, 0.3, 0.3, 0.34], "600 K": [0.31, 0.31, 0.31, 0.34], "900 K": [0.31, 0.31, 0.32, 0.34]}, "seebeck_mass_in_electron_masses": {"300 K": [0.66, 0.66, 0.66, 0.7], "600 K": [0.66, 0.67, 0.67, 0.71], "900 K": [0.68, 0.68, 0.68, 0.72]}, "highest_power_factor_over_relaxation_time_1e10_W_per_m_K2_s": {"300 K": 0.79, "600 K": 3.1, "900 K": 6.8}, "doping_at_that_power_factor_per_cm3": {"300 K": 1e+21, "600 K": 1e+21, "900 K": 1e+21}, "seebeck_coefficient_at_that_power_factor_microvolt_per_K": {"300 K": -8, "600 K": -16, "900 K": -23}, "overlap_of_these_bands_eV": 0.88}, "structure": {"cell": {"a": 6.484}, "sites": [["Mg", "4a", 0, 0, 0], ["Ag", "4c", 0.25, 0.25, 0.25], ["Sb", "4b", 0.5, 0.5, 0.5]], "relaxed_in": "r²SCAN+rVV10", "starting_structure": "a measured one from the Crystallography Open Database"}, "ground_state": {"method": "r²SCAN+rVV10", "program": "dft", "energy_above_hull_meV_per_atom": 20, "magnetic_order": "none"}, "notes_on_the_results": {"notes": ["The undoped crystal's own electrons and holes change the coefficient by 10 μV/K or more up to 10²¹ per cm³ at 300 K, up to 10²¹ at 600 K and up to 10²¹ at 900 K, and the second set's often at heavier doping and lower temperature too. Those values hang on the overlap, and on giving electrons and holes the same relaxation time. r²SCAN can close a real gap. HSE06 gives these bands no gap.", "The bands have an overlap of 0.88 eV, against an overlap of 0.70 eV without spin–orbit coupling. A narrow gap or an overlap can change much with the method, and these results with it.", "Within 0.3 eV of their bottom, the conduction bands have minima at X (3 valleys). Valleys with a barrier of under 15 meV between them count as one.", "If the real crystal has a gap, even HSE06 may leave it too narrow or closed, since the structure was relaxed without one, which can move the bonds that set it.", "The undoped values hang on the overlap, and the coefficient above all on the assumption that electrons and holes have the same relaxation time.", "The highest power factor is sought among the dopings of 10¹⁷ to 10²¹ per cm³ that give the coefficient the carriers' own sign, and leave the Fermi level within 0.5 eV of the overlap. At 300, 600 and 900 K it is still rising at one of those limits. At 300, 600 and 900 K its coefficient is under 100 μV/K in size, so the carriers' own conduction of heat would leave a poor thermoelectric.", "The remaining notes are on the crystal's structure and ground state.", "Its volume ends 9% smaller than in the measured structure from which it began, which is beyond the usual error."]}, "run_times": {"this_property": ["r²SCAN single point, 2 runs (3 atoms): 4 s (5×5×5 k-mesh) and 8 s (15×15×15 k-mesh) on 4 vCPUs (AMD EPYC).", "r²SCAN single point with band energies, 3 runs (3 atoms, 9×9×9 k-mesh): from 7 s (bands at 12 k-points) to 11 s (bands at 332 k-points) on 4 vCPUs (AMD EPYC), summing to 28 s.", "r²SCAN+SOC single point with band energies, 2 runs (3 atoms, 9×9×9 k-mesh): 12 s (bands at 29 k-points) and 19 s (bands at 119 k-points) on 4 vCPUs (AMD EPYC).", "r²SCAN+SOC single point with band energies, 2 runs (3 atoms, 9×9×9 k-mesh): 10 s (bands at 246 k-points) and 11 s (bands at 248 k-points) on 16 vCPUs (AMD EPYC).", "BoltzTraP2, band interpolation and Boltzmann transport (3 atoms, 10 bands, 606 irreducible k-points): 31 s on 4 vCPUs (AMD EPYC).", "BoltzTraP2, band interpolation and search for valleys (3 atoms, 10 bands, 606 irreducible k-points): 28 s on 4 vCPUs (AMD EPYC).", "Together these used 14 vCPU-minutes."]}}